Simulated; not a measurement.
{"film": "NiSi", "face": "NiSi(010)", "precursor": "NiCp(NO)", "co_reactants": ["SiHCl3", "H2"], "abbreviations": {"CpH": "cyclopentadiene, C5H6", "Cp": "cyclopentadienyl, C5H5"}, "about": "A calculated cycle of thermal atomic layer deposition (ALD), in growth on one face of the film itself, so it says nothing of nucleation on another material. Its values are calculated, and use a measurement only where they say so. The precursor and the process may never have been tried, and volatility wasn't calculated. * marks an adsorbed species, (g) a gas and (s) a solid. Formulas show which atoms are joined, and no multiple bonds.", "caveat": "In rev-vdW-DF2's tests of this slab with Cl, CO and an adatom, a finer k-mesh than the energies' moved an energy of adsorption by up to 0.01 eV (0.9%), a wider cell (where the site was the same) by 0.05 eV (3.9%), and more held layers by 0.03 eV (2.3%), where the percentages are of those energies' mean size. Large adsorbates in the wide cell also shift the top atoms sideways, by up to 0.5 Å, which those tests don't cover. ", "series": ["Thermal ALD on NiSi(010) with SiHCl3 and then H2, in which the metal's precursor changes", "Thermal ALD on NiSi(010) from NiCp(NO), in which the co-reactant changes", "Thermal ALD from NiCp(NO) and SiHCl3 and then H2, in which the film or its face changes"], "conditions": "NiCp(NO) at 10 Pa for 2 s, then SiHCl3 at 100 Pa for 10 s, then H2 at 100 Pa for 10 s, each followed by 5 s in vacuum.", "method": {"slab": "The slab was cut from the crystal at rev-vdW-DF2's lattice (a = 5.156, b = 3.364, c = 5.600 Å), and is 6.7 Å thick, with its lowest 40% of atoms held and Ni and Si outermost. In rev-vdW-DF2 its surface energy is 16% above that of the lowest face that was tried, (111), at chemical potentials midway between those of the film's equilibria with its two neighbouring solids.", "dft": "Plane-wave PAW DFT in our DFT code. Each adsorbed fragment and each step was calculated alone on a slab about 11 to 14 Å wide. Learned potentials proposed poses and paths, and rev-vdW-DF2 gave the structures and the adsorbates' harmonic vibrations. r²SCAN+rVV10, optB88-vdW and RPBE are single points on those. optB88-vdW is close kin to rev-vdW-DF2, so their agreement shows little. RPBE has no dispersion, and can leave a molecule unbound on those structures, which acts as a false barrier to its landing, so its kinetics means little for bulky precursors.", "network": "The steps were listed by rule: the loss of each ligand, the scissions of small fragments, chosen transfers of H and of ligands, and the ways to volatile products. A step outside that list may be faster. A metal complex or silane that any of our cycles doses is taken only in the pose in which it lands, even where a step makes it on the face. Some have a form that is lower by 0.2 to about 2 eV, so such a step can be far too slow. A larger ligand breaks down only by the one or two routes that a rough search with the learned potential PET-MAD found easiest, and takes H in one order. That choice matters: for one Ru precursor, adding other cycles' carbon fragments cut the growth 7 to 600 times, and the precursor's own deposition thousands of times.", "rates": "Harmonic transition-state theory, on the adsorbates' own modes less a saddle's lowest, with those under 50 cm⁻¹ raised to that, and ideal gases with their full entropy. There's no tunnelling, and equivalent paths count once. Diffusion and a molecule's landing in its adsorbed state are assumed to have no barrier. An atom joins or leaves a solid, with no barrier, as a bare adatom. On a flat face a lone one usually lies well above the solid, so the last ligand may leave more easily at a real step or island. A metal atom can also do so with one of the face's O, as at a kink, and in a further run with one halogen. Either can give etching, which may or may not be real. Where DFT's layers of a compound film's own elements, or of Al or Zn, gather into islands, atoms also pass straight between those and the solids, which can speed etching as well as growth, though a step's values are a lone adatom's. Other atoms first have to leave theirs.", "simulation": "Our own mean-field rate equations, with 15 sites a nm² and nothing fitted to measurements, ran from the clean face for up to 100 cycles. Residues can go on building up for thousands, so even a growth that isn't marked as still changing may later fall, or stop. By-products never return, one with a metal, Si or B but no C or H leaves no faster than its vapour pressure in that functional allows (where it isn't also a reactant, and the calculated solids and 100 Pa of O2 can make it up; RPBE's is often many powers of ten above the others', and can give false etching), and the face keeps its structure. In a cycle, residues stay on top and block the face, and a solid that their chemical potentials favour is only noted. The precursor was also run by itself, on the steps that all its cycles on this face share, and once more with its metal's carbides, nitrides, oxides and phosphides free to grow and one atomic layer of the film within reach. Any carbon of its own can also become graphite, with no barrier, in a third such run, and in no other. In those three its own O, and its N except on a nitride, are crowded as its other fragments are. No other solid has a surface of its own, so the model can miss the growth of an oxide that ends a real window. The cycles ended sooner only where they repeated exactly, or were very slow to integrate. Any others are marked as still changing if their deposit varied by over 5% plus 0.005 atoms a nm² in the last 30, unless they swing. A swing's mean can depend on the time steps. The metal and each calculated compound of the film's two elements can grow, with no barrier to nucleation or to mixing, though a bare metal atom reaches a compound only through its pure solid, and one atomic layer of the earlier film can react in each cycle, or in the whole of a reactant's run by itself. Many windows rest on that depth. Si or B that nothing takes up stays adsorbed, so its dose limits itself by assumption. Bare foreign adatoms that are under 1e-20 a site name no solid, unless the face also holds islands of them, or bare carbon chains.", "crowding": "A fragment's binding weakens as in DFT's layers of it, or of one with the same two or more atoms other than H, and steeply beyond the densest, which a small cell can make too sharp for a large ligand. Any other, and NH3, is raised by the layer's spreading pressure times its van der Waals footprint, and if it's volatile by at most its binding. Any attraction in DFT's layers is left out, unless single atoms gather into islands. A gas with a calculated vapour pressure counts as volatile above 1e-4 Pa, a sharp switch that can itself start or stop the growth. Only this cycle's own layers lend their curves, so another cycle on this face may crowd the same fragment differently. A molecule that may lie on top of the layer takes almost no room, so one that evaporates slowly can pile up past a layer. A metal complex's saddle is raised as its reactants are, and any other by the mean of its two sides. There are no hydrogen bonds between unlike species, so NH3 and H2O are hindered too much. In 5678 of our rev-vdW-DF2 calculations of a fragment or a saddle in a layer of another, made after this rule was chosen, the mean rise was 0.52 eV, and 0.80 eV by this rule, whose mean error was 0.50 eV (77% of the rises' mean size). 40% of those layers were of O, CO, Cl or F, and 75% on pure metals. A full layer can jam, since a step's products need their whole size in it, which can give a false lack of growth. Growth can be very sensitive to those sizes: making one residue 7% smaller cut one cycle's a hundredfold, and giving fragments that differ only in H their own sizes, in place of one, moved some onsets by over 200 K, in several functionals alike. The model also assumes that H crowds only H, that bare metal atoms crowd only each other, that a co-reactant's own O, N, halogen, Si, B, Al or Zn species crowd only each other (but for O beside a halide or oxide precursor), and that all the rest crowd each other. In DFT's layers those groups do crowd each other. The assumption stands in for a real layer's defects and for reactions on top of it, so the groups' amounts can add up to more than a real face holds. One further run has a single group. Where a layer was calculated in two cells, and its lone fragment binds more strongly in the wider one than in the narrower, that gain is left out, as is any smaller repulsion."}, "checks_against_measurements": ["This model missed our pass mark against published processes (70% of each outcome right, and temperatures within 50 K, better than guessing their median and 75% in order). So did an earlier version, whose cases guided its changes. It ran at its own doses, on flat faces, and is fitted to no case, but wasn't built blind to any. Growth counted, self-limited or not, at any temperature that the paper tried, unless one foreign solid stayed favoured. The figures are rev-vdW-DF2's. Its new cases are too few for a pass. Of 6 processes that grew the metal, it grew it in 3, but all of those are just old cases with one more dose. In 6 that grew an oxide or a nitride, it grew no metal, but nothing else either. For 7 precursors, its temperatures of decomposition were a mean 219 K from the published ones (42% of the absolute temperature; +162 K with its sign), or 120 K (23%; +40 K) if their carbon can become graphite, against 85 K for guessing their median. Many of the published ones are only upper bounds, and one is disputed. On the old cases, which are no test of the changes, it grew the metal in 19 of the 24 that did (RPBE in 4, and rev-vdW-DF2 in 2 if every adsorbate crowds every other), and wrongly in 3 of the 11 that didn't. It was off by 78 K (16%; +58 K) in 18 lowest reported temperatures of growth, against 47 K for guessing, and by 267 K (50%; +255 K) in 8 of decomposition, or 126 K (24%; +37 K) with graphite, against 86 K. Temperatures outside 50 to 650 °C count as those ends, and without graphite 9 of the 15 precursors didn't decompose below 650 °C. Most of the processes that grew the metal burn the ligands of Ru, Rh or Ir, and none confirms the model's growth from a chloride, or of a silicide or an aluminide.", "The model also missed our pass mark on published processes for Co, Cu, Ni, Pt, W and four nitrides, with no silicide or aluminide among them. They were listed beforehand, but the model was then changed after runs on closely related cycles, and a few weren't calculated. In rev-vdW-DF2 it grew the metal in 13 of 15 that did (7 if every adsorbate crowds every other, and 4 in RPBE), though two of those were only a Cu precursor's own decomposition. The count stayed at 13 until more of nitrogen's steps were added, which made it 14, but that came after these results had been seen, so the gain is no test. It grew the metal in just 2 of 12 more that had been set aside as poorer tests. It grew a conducting nitride in 2 of 10 that did, and only from 450 °C. Of 28 that gave an oxide, another nitride or nothing, it wrongly grew the conductor in 11 (4 with that crowding), and nothing in 14. With O₂ or O₃ as the only co-reactant, all 12 processes of Co, Cu, Ni and W really gave oxides, but it gave the metal in 7. It was off by a mean 122 K (23% of the absolute temperature; +89 K with its sign) in 11 lowest reported temperatures of growth, most of all on the nitrides, against 79 K for guessing their median. In 11 temperatures of decomposition, many only bounds and none on Cu or Ni, it was off by 264 K (51%; +264 K), or 135 K (26%; +84 K) with graphite, against 66 K. Those figures count as 650 °C the 2 that didn't grow below that, and the 7 that didn't decompose (1 with graphite).", "Against the tabulated enthalpies of 26 whole reactions of 12 precursors (halides, carbonyls and RuO₄), for each molecule of precursor, the mean absolute error was 1.57 eV (47% of the mean size) in rev-vdW-DF2, 1.59 (47%) in r²SCAN+rVV10, 1.94 (57%) in optB88-vdW and 1.76 (52%) in RPBE. Every one was too far uphill in every method, so the methods' spread doesn't show this error. VASP repeated three of them in all but RPBE, and was a further 0.05 to 0.36 eV uphill (2% to 13% of the error). In rev-vdW-DF2, 93 differences between them of over 0.3 eV (5.1 on average) were 15% off, and 95% had the right sign. So rev-vdW-DF2 missed our pass mark (0.5 eV and 15%). For 3 that burn two precursors' ligands, the mean absolute error was 5.53 eV (8.9% of the mean size) in rev-vdW-DF2, 4.46 (7.1%) in r²SCAN+rVV10, 5.67 (9.1%) in optB88-vdW and 4.88 (7.8%) in RPBE. So rev-vdW-DF2 missed our pass mark (the same).", "Against 15 barriers of small molecules on Ru, Rh, Ir and NiAl, derived from measurements (three are those of functionals that match molecular beams, one of them RPBE), the mean absolute error was 0.41 eV (46% of the mean size) in rev-vdW-DF2, 0.50 (55%) in r²SCAN+rVV10, 0.35 (39%) in optB88-vdW and 0.16 (18%) in RPBE. On average rev-vdW-DF2 put the 7 from the gas 0.56 eV (77%) too low, the 5 splittings on the surface 0.29 eV (31%) too low and the 3 recombinations 0.28 eV (22%) too high. In rev-vdW-DF2, 29 differences between them of over 0.2 eV (0.87 on average) were 58% off, and 86% had the right sign. So rev-vdW-DF2 missed our pass mark (0.2 eV and 25%, with differences under 50% off and 85% right in sign). RPBE met it. Trends between faces are barely tested. No measured case had a halogen, a precursor or a large ligand, or was on Mo or a silicide.", "Against 9 binding energies of H, O and small molecules on Ru, Rh and Ir, derived from measurements, the mean absolute error was 0.33 eV (29% of the mean size) in rev-vdW-DF2, 0.49 (43%) in r²SCAN+rVV10, 0.33 (29%) in optB88-vdW and 0.29 (25%) in RPBE. In rev-vdW-DF2, all of them were too strong. RPBE's error is mostly that of NH₃ and two alkanes, which it binds too weakly or not at all. In rev-vdW-DF2, 7 differences between them of over 0.2 eV (0.61 on average) were 25% off, and 100% had the right sign. So rev-vdW-DF2 missed our pass mark (0.2 eV and 25%, with differences under 50% off and 85% right in sign). Trends between faces are barely tested. No measured case had a halogen, a precursor or a large ligand, or was on Mo or a compound."], "this_network": {"fragments": 101, "steps": {"with a saddle": 138, "with no saddle on their lowest proposed path": 3, "with an estimated top": 2, "dropped, since a fragment of theirs falls apart by itself": 1}, "layers": 24}, "how_steps_are_given": "Each functional's list is the reaction energy and the barrier (electronic, in eV), and log10 of the rate constant per second at 200, 300 and 400 °C. All are for the bare face, and count from reactants that lie apart, so crowding changes them. A rate is the constant times each reactant's coverage, and a landing's is for one site at its dose's pressure. The bonds and the prefactor are rev-vdW-DF2's, and the prefactor goes with the electronic barrier at 300 °C. The lists of fastest steps rank only scissions, chosen transfers and desorption, and not additions or most other reverse steps, which may be faster.", "cycle": {"simulation": "rev-vdW-DF2's at 375 °C", "outcome": "self-limited growth, off the film's composition, with solid SiO2 favoured", "its last cycle's balance for each Ni atom, to two figures, without traces but with side reactions, which an endless supply of gas can make huge": "NiCp(NO)(g) + 100 SiHCl3(g) + 3 H2(g) → 0.023 Ni31Si12(s) + 0.14 Ni2Si(s) + 0.42 SiCl4(g) + 0.96 CpH(g) + 100 SiCl2(g) + 100 HCl(g) + NH3(g) + 0.99 H2O(g)", "route": "One closed route along that cycle's net flows, for one unit of Ni31Si12. Others run beside it, so its net reaction needn't be the balance.", "net": {"reaction": "31 NiCp(NO)(g) + 31 SiHCl3(g) + 105 H2(g) → Ni31Si12(s) + 31 CpH(g) + 19 SiCl2(g) + 55 HCl(g) + 31 NH3(g) + 31 H2O(g)", "electronic energy, and free energy at 200, 300 and 400 °C with each gas at 1 bar, in eV": {"rev-vdW-DF2": [-50.86, -47.55, -49.89, -51.92], "r²SCAN+rVV10": [-54.66, -51.34, -53.69, -55.72], "optB88-vdW": [-45.49, -42.18, -44.53, -46.56], "RPBE": [-51.08, -47.77, -50.12, -52.14]}, "agreement": "The functionals agree on the sign at 300 °C, where they differ by up to 9.16 eV, or 18% of its mean size.", "by_other_methods": {"about": "Enthalpy at 298 K, partly from measurement. The gases and the solid's free atoms are in each method, in Gaussians, with rev-vdW-DF2's vibrations. The atoms condense by their elements' measured enthalpies of sublimation (CRC Handbook, 2000), and a compound forms from its elements in rev-vdW-DF2. It has no spin–orbit coupling, whose lowering of a heavy atom would put deposition further downhill. No rate or simulation uses it. Against the tabulated enthalpies of 12 reductions of gaseous halides and oxides by H₂, the mean absolute error was 0.46 eV (20% of the mean size) in ωB97M-V, 0.55 (23%) in ωB97M(2) and 0.35 (15%) in CCSD(T). So ωB97M-V missed our pass mark (0.5 eV and 15%). On the 26 reactions by which the slabs' methods were checked, the mean absolute error was 0.72 eV (21% of the mean size) in ωB97M-V, 0.85 (25%) in ωB97M(2) and 0.32 (9.4%) in CCSD(T). On the 3 that burn ligands, the mean absolute error was 1.68 eV (2.7% of the mean size) in ωB97M-V, 1.68 (2.7%) in ωB97M(2) and 0.32 (2.1%) in CCSD(T) (on the 1 that gave a value). No scored case had Rh or Ir. The double hybrid ωB97M(2) can break down on Ni and Co complexes: it gives 4.0 eV for Ni(CO)4 → Ni + 4 CO, over twice CCSD(T)'s 1.9. No scored case had Co.", "enthalpy_at_25_°C_eV": {"CCSD(T)": -47.14, "ωB97M-V": -92.1, "ωB97M(2)": -32.44}}}, "doses": [{"dose": "NiCp(NO)", "sum": "961/7 Ni2Si(s) + 31 NiCp(NO)(g) → 62/7 Ni31Si12(s) + 31 Ni* + 31 cyclo[CH(Si)CHCHCHCH]* + 31 N* + 31 O*", "steps": [{"step": "NiCp(NO)(g) → NiCp(NO)*", "times": "31", "rev-vdW-DF2": [-2.83, 0.0, 3.8, 3.8, 3.7], "r²SCAN+rVV10": [-3.32, 0.0, 3.8, 3.8, 3.7], "optB88-vdW": [-2.93, 0.0, 3.8, 3.8, 3.7], "RPBE": [-1.33, 0.0, 3.8, 3.8, 3.7]}, {"step": "NiCp(NO)* → Ni(Cp)* + NO*", "times": "31", "rev-vdW-DF2": [-0.76, 0.29, 9.9, 10.5, 10.8], "r²SCAN+rVV10": [-0.9, 0.28, 10.0, 10.5, 10.8], "optB88-vdW": [-0.61, 0.28, 10.0, 10.5, 10.9], "RPBE": [-0.42, 0.3, 9.8, 10.4, 10.7], "bonds_at_the_saddle": "Ni–N 2.35 Å", "log10_prefactor": 13.0}, {"step": "Ni(Cp)* → Ni* + (Cp)*", "times": "31", "rev-vdW-DF2": [-0.24, 0.73, 5.4, 6.7, 7.6], "r²SCAN+rVV10": [-0.34, 0.82, 4.5, 5.9, 6.9], "optB88-vdW": [-0.26, 0.71, 5.7, 6.9, 7.8], "RPBE": [-0.2, 0.81, 4.6, 6.0, 7.0], "bonds_at_the_saddle": "Ni–C 2.64 Å", "log10_prefactor": 13.1}, {"step": "31/7 Ni2Si(s) → 2/7 Ni31Si12(s) + Si*", "times": "31", "reaction_energy_eV": {"rev-vdW-DF2": 0.96, "r²SCAN+rVV10": 1.01, "optB88-vdW": 0.88, "RPBE": 0.92}}, {"step": "(Cp)* + Si* → cyclo[CH(Si)CHCHCHCH]*", "times": "31", "rev-vdW-DF2": [0.33, 0.81, 5.3, 6.8, 7.8], "r²SCAN+rVV10": [0.38, 0.97, 3.5, 5.3, 6.6], "optB88-vdW": [0.29, 0.75, 5.9, 7.3, 8.3], "RPBE": [0.43, 0.81, 5.2, 6.7, 7.8], "bonds_at_the_saddle": "Si–C 2.58 Å", "log10_prefactor": 13.9}, {"step": "NO* → N* + O*", "times": "31", "rev-vdW-DF2": [-3.03, 0.23, 11.2, 11.6, 11.9], "r²SCAN+rVV10": [-3.25, 0.24, 11.1, 11.5, 11.8], "optB88-vdW": [-3.1, 0.21, 11.4, 11.7, 12.0], "RPBE": [-2.95, 0.21, 11.4, 11.8, 12.0], "bonds_at_the_saddle": "N–O 1.83 Å", "log10_prefactor": 13.6}]}, {"dose": "SiHCl3", "sum": "86/7 Ni31Si12(s) + 31 cyclo[CH(Si)CHCHCHCH]* + 31 SiHCl3(g) → 1333/7 Ni2Si(s) + 31 CpH(g) + 19 SiCl2(g) + 55 Cl*", "steps": [{"step": "SiHCl3(g) → SiHCl3*", "times": "31", "rev-vdW-DF2": [-1.02, 0.0, 4.8, 4.8, 4.8], "r²SCAN+rVV10": [-1.24, 0.0, 4.8, 4.8, 4.8], "optB88-vdW": [-0.98, 0.0, 4.8, 4.8, 4.8], "RPBE": [0.14, 0.14, -1.1, -0.7, -0.3]}, {"step": "SiHCl3* → SiCl3* + H*", "times": "31", "rev-vdW-DF2": [-0.49, 0.01, 12.4, 12.4, 12.4], "r²SCAN+rVV10": [-0.56, 0.0, 12.4, 12.4, 12.4], "optB88-vdW": [-0.56, 0.0, 12.5, 12.5, 12.5], "RPBE": [-0.63, 0.0, 12.6, 12.6, 12.6], "bonds_at_the_saddle": "Si–H 1.89 Å", "log10_prefactor": 12.5}, {"step": "SiCl3* → SiCl2* + Cl*", "times": "31", "rev-vdW-DF2": [-0.71, 0.1, 11.0, 11.2, 11.3], "r²SCAN+rVV10": [-0.87, 0.12, 10.9, 11.1, 11.2], "optB88-vdW": [-0.66, 0.17, 10.3, 10.6, 10.8], "RPBE": [-0.67, 0.31, 8.8, 9.4, 9.8], "bonds_at_the_saddle": "Si–Cl 2.67 Å", "log10_prefactor": 12.1}, {"step": "SiCl2* → SiCl* + Cl*", "times": "12", "rev-vdW-DF2": [-0.34, 0.41, 8.3, 9.1, 9.6], "r²SCAN+rVV10": [-0.32, 0.52, 7.1, 8.1, 8.8], "optB88-vdW": [-0.3, 0.41, 8.3, 9.1, 9.6], "RPBE": [-0.4, 0.43, 8.1, 8.9, 9.4], "bonds_at_the_saddle": "Si–Cl 2.30 Å", "log10_prefactor": 12.7}, {"step": "SiCl2* → SiCl2(g)", "times": "19", "rev-vdW-DF2": [2.65, 2.65, -10.0, -5.3, -2.0], "r²SCAN+rVV10": [3.19, 3.19, -15.8, -10.1, -6.1], "optB88-vdW": [2.61, 2.61, -9.6, -4.9, -1.7], "RPBE": [1.91, 1.91, -2.1, 1.2, 3.5], "log10_prefactor": 18.0}, {"step": "cyclo[CH(Si)CHCHCHCH]* + Cl* → cyclo[CH(SiCl)CHCHCHCH]*", "times": "31", "rev-vdW-DF2": [-0.05, 0.37, 8.5, 9.2, 9.7], "r²SCAN+rVV10": [0.01, 0.49, 7.4, 8.3, 8.9], "optB88-vdW": [-0.11, 0.36, 8.7, 9.4, 9.9], "RPBE": [-0.17, 0.37, 8.6, 9.3, 9.8], "bonds_at_the_saddle": "Cl–Si 2.49 Å", "log10_prefactor": 12.5}, {"step": "cyclo[CH(SiCl)CHCHCHCH]* → (Cp)* + SiCl*", "times": "31", "rev-vdW-DF2": [-0.29, 0.65, 7.0, 8.1, 9.0], "r²SCAN+rVV10": [-0.31, 0.79, 5.5, 6.9, 7.9], "optB88-vdW": [-0.23, 0.66, 6.9, 8.1, 9.0], "RPBE": [-0.43, 0.58, 7.7, 8.8, 9.5], "bonds_at_the_saddle": "Si–C 2.60 Å", "log10_prefactor": 13.9}, {"step": "(Cp)* + H* → CpH*", "times": "31", "rev-vdW-DF2": [-0.05, 0.89, 4.3, 6.0, 7.1], "r²SCAN+rVV10": [0.06, 1.03, 2.9, 4.8, 6.1], "optB88-vdW": [-0.06, 0.88, 4.4, 6.0, 7.2], "RPBE": [-0.05, 0.88, 4.5, 6.1, 7.2], "bonds_at_the_saddle": "C–H 1.70 Å", "log10_prefactor": 13.8}, {"step": "CpH* → CpH(g)", "times": "31", "rev-vdW-DF2": [2.32, 2.32, -5.2, -1.1, 1.8], "r²SCAN+rVV10": [2.72, 2.72, -9.6, -4.6, -1.2], "optB88-vdW": [2.23, 2.23, -4.3, -0.3, 2.5], "RPBE": [1.05, 1.05, 8.3, 10.1, 11.4], "log10_prefactor": 19.3}, {"step": "SiCl* → Cl* + Si*", "times": "43", "rev-vdW-DF2": [0.02, 0.48, 7.3, 8.2, 8.8], "r²SCAN+rVV10": [-0.08, 0.54, 6.7, 7.7, 8.4], "optB88-vdW": [0.05, 0.48, 7.3, 8.2, 8.8], "RPBE": [0.17, 0.63, 5.7, 6.9, 7.7], "bonds_at_the_saddle": "Si–Cl 2.17 Å", "log10_prefactor": 12.4}, {"step": "2/7 Ni31Si12(s) + Si* → 31/7 Ni2Si(s)", "times": "43", "reaction_energy_eV": {"rev-vdW-DF2": -0.96, "r²SCAN+rVV10": -1.01, "optB88-vdW": -0.88, "RPBE": -0.92}}]}, {"dose": "H2", "sum": "372/7 Ni2Si(s) + 31 Ni* + 105 H2(g) + 55 Cl* + 31 N* + 31 O* → 31/7 Ni31Si12(s) + 55 HCl(g) + 31 NH3(g) + 31 H2O(g)", "steps": [{"step": "H2(g) → H2*", "times": "105", "rev-vdW-DF2": [-0.1, 0.0, 4.6, 4.6, 4.6], "r²SCAN+rVV10": [-0.2, 0.0, 5.6, 5.4, 5.3], "optB88-vdW": [-0.05, 0.0, 4.1, 4.2, 4.3], "RPBE": [0.11, 0.11, 2.4, 2.8, 3.1]}, {"step": "31/7 Ni2Si(s) → 2/7 Ni31Si12(s) + Si*", "times": "12", "values": "as above"}, {"step": "H2* → 2 H*", "times": "105", "rev-vdW-DF2": [-0.8, 0.35, 9.9, 10.4, 10.8], "r²SCAN+rVV10": [-1.01, 0.33, 10.0, 10.5, 10.8], "optB88-vdW": [-0.84, 0.4, 9.4, 10.0, 10.4], "RPBE": [-0.77, 0.39, 9.4, 10.0, 10.4], "bonds_at_the_saddle": "H–H 1.38 Å", "log10_prefactor": 13.5}, {"step": "Cl* + H* → HCl*", "times": "55", "rev-vdW-DF2": [1.55, 1.62, -3.3, -0.4, 1.6], "r²SCAN+rVV10": [1.82, 1.88, -6.1, -2.7, -0.3], "optB88-vdW": [1.58, 1.67, -3.8, -0.8, 1.3], "RPBE": [1.44, 1.62, -3.2, -0.3, 1.7], "bonds_at_the_saddle": "Cl–H 1.50 Å", "log10_prefactor": 13.9}, {"step": "HCl* → HCl(g)", "times": "55", "rev-vdW-DF2": [0.23, 0.23, 11.7, 12.0, 12.2], "r²SCAN+rVV10": [0.28, 0.28, 11.2, 11.6, 11.8], "optB88-vdW": [0.26, 0.26, 11.5, 11.8, 12.1], "RPBE": [-0.13, 0.0, 13.0, 13.1, 13.1], "log10_prefactor": 14.1}, {"step": "H* + N* → NH*", "times": "31", "rev-vdW-DF2": [-0.16, 1.19, 0.9, 3.1, 4.6], "r²SCAN+rVV10": [-0.1, 1.38, -1.1, 1.4, 3.2], "optB88-vdW": [-0.13, 1.26, 0.2, 2.5, 4.1], "RPBE": [-0.25, 1.2, 0.8, 3.0, 4.5], "bonds_at_the_saddle": "N–H 1.53 Å", "log10_prefactor": 13.6}, {"step": "NH* + H* → NH2*", "times": "31", "rev-vdW-DF2": [0.29, 1.36, -0.4, 2.0, 3.7], "r²SCAN+rVV10": [0.41, 1.58, -2.8, 0.0, 2.0], "optB88-vdW": [0.33, 1.42, -1.1, 1.4, 3.2], "RPBE": [0.21, 1.35, -0.4, 2.0, 3.7], "bonds_at_the_saddle": "N–H 1.54 Å", "log10_prefactor": 13.9}, {"step": "NH2* + H* → NH3*", "times": "31", "rev-vdW-DF2": [0.31, 0.93, 3.9, 5.5, 6.7], "r²SCAN+rVV10": [0.4, 1.02, 2.9, 4.7, 6.0], "optB88-vdW": [0.36, 0.97, 3.4, 5.2, 6.4], "RPBE": [0.22, 0.87, 4.5, 6.1, 7.1], "bonds_at_the_saddle": "N–H 1.46 Å", "log10_prefactor": 13.7}, {"step": "NH3* → NH3(g)", "times": "31", "rev-vdW-DF2": [1.11, 1.11, 5.1, 7.0, 8.2], "r²SCAN+rVV10": [1.31, 1.31, 3.0, 5.2, 6.8], "optB88-vdW": [1.07, 1.07, 5.5, 7.3, 8.5], "RPBE": [0.6, 0.6, 10.5, 11.4, 12.1], "log10_prefactor": 16.7}, {"step": "H* + O* → OH*", "times": "31", "rev-vdW-DF2": [0.49, 1.49, -1.9, 0.8, 2.6], "r²SCAN+rVV10": [0.55, 1.73, -4.4, -1.3, 0.9], "optB88-vdW": [0.56, 1.6, -3.0, -0.1, 1.9], "RPBE": [0.38, 1.53, -2.3, 0.5, 2.4], "bonds_at_the_saddle": "O–H 1.37 Å", "log10_prefactor": 13.9}, {"step": "OH* + H* → H2O*", "times": "31", "rev-vdW-DF2": [1.04, 1.2, 0.4, 2.6, 4.1], "r²SCAN+rVV10": [1.22, 1.34, -1.1, 1.3, 3.0], "optB88-vdW": [1.13, 1.28, -0.4, 1.9, 3.5], "RPBE": [1.02, 1.21, 0.3, 2.4, 4.0], "bonds_at_the_saddle": "O–H 1.23 Å", "log10_prefactor": 13.1}, {"step": "H2O* → H2O(g)", "times": "31", "rev-vdW-DF2": [0.6, 0.6, 9.9, 10.9, 11.6], "r²SCAN+rVV10": [0.77, 0.77, 8.1, 9.4, 10.3], "optB88-vdW": [0.57, 0.57, 10.3, 11.2, 11.8], "RPBE": [0.15, 0.15, 13.0, 13.1, 13.1], "log10_prefactor": 16.2}, {"step": "Ni* → Ni(s)", "times": "31", "reaction_energy_eV": {"rev-vdW-DF2": 0.43, "r²SCAN+rVV10": 0.46, "optB88-vdW": 0.39, "RPBE": 0.47}}, {"step": "Ni(s) + Si* → NiSi(s)", "times": "31", "reaction_energy_eV": {"rev-vdW-DF2": -0.71, "r²SCAN+rVV10": -0.65, "optB88-vdW": -0.7, "RPBE": -0.67}}, {"step": "31/19 NiSi(s) → 1/19 Ni31Si12(s) + Si*", "times": "19", "reaction_energy_eV": {"rev-vdW-DF2": 0.26, "r²SCAN+rVV10": 0.19, "optB88-vdW": 0.28, "RPBE": 0.21}}]}]}, "competing_reactions": {"fastest_steps_of_each_reactant_and_ligand": {"NiCp(NO)*": [{"step": "NiCp(NO)* → Ni(Cp)* + NO*", "values": "as above"}, {"step": "NiCp(NO)* → Ni(NO)* + (Cp)*", "note": "Its lowest proposed path only rose, with no saddle, so the barrier is a lower bound for that path.", "rev-vdW-DF2": [-0.49, 0.84, 4.6, 6.1, 7.1], "r²SCAN+rVV10": [-0.68, 0.97, 3.1, 4.9, 6.1], "optB88-vdW": [-0.34, 0.82, 4.8, 6.2, 7.3], "RPBE": [-0.19, 0.96, 3.3, 5.0, 6.2], "log10_prefactor": 13.4}, {"step": "NiCp(NO)* → Ni(cyclo[CCHCHCHCH])(NO)* + H*", "rev-vdW-DF2": [-0.12, 1.38, -0.3, 1.9, 3.5], "r²SCAN+rVV10": [-0.29, 1.4, -0.6, 1.7, 3.3], "optB88-vdW": [-0.07, 1.45, -1.1, 1.3, 3.0], "RPBE": [0.33, 1.6, -2.7, -0.1, 1.8], "bonds_at_the_saddle": "C–H 1.52 Å", "log10_prefactor": 14.1}, {"step": "NiCp(NO)* → NiCp(NO)(g)", "rev-vdW-DF2": [2.83, 2.83, -12.3, -7.1, -3.5], "r²SCAN+rVV10": [3.32, 3.32, -17.5, -11.4, -7.2], "optB88-vdW": [2.93, 2.93, -13.3, -8.0, -4.3], "RPBE": [1.33, 1.33, 3.8, 6.1, 7.8], "log10_prefactor": 17.8}], "SiHCl3*": [{"step": "SiHCl3* → SiCl3* + H*", "values": "as above"}, {"step": "SiHCl3* → SiHCl2* + Cl*", "rev-vdW-DF2": [-0.59, 0.27, 10.0, 10.5, 10.8], "r²SCAN+rVV10": [-0.68, 0.3, 9.6, 10.2, 10.6], "optB88-vdW": [-0.61, 0.25, 10.1, 10.6, 10.9], "RPBE": [-0.5, 0.26, 10.0, 10.5, 10.8], "bonds_at_the_saddle": "Cl–Si 3.03 Å", "log10_prefactor": 12.8}, {"step": "SiHCl3* → SiHCl3(g)", "rev-vdW-DF2": [1.02, 1.02, 6.6, 8.4, 9.6], "r²SCAN+rVV10": [1.24, 1.24, 4.2, 6.4, 7.9], "optB88-vdW": [0.98, 0.98, 7.0, 8.7, 9.9], "RPBE": [-0.14, 0.0, 13.0, 13.1, 13.1], "log10_prefactor": 17.3}], "H2*": [{"step": "H2* → H2(g)", "rev-vdW-DF2": [0.1, 0.1, 13.0, 13.1, 13.1], "r²SCAN+rVV10": [0.2, 0.2, 13.0, 13.1, 13.1], "optB88-vdW": [0.05, 0.05, 13.0, 13.1, 13.1], "RPBE": [-0.11, 0.0, 13.0, 13.1, 13.1], "log10_prefactor": 13.9}, {"step": "H2* → 2 H*", "values": "as above"}], "(Cp)*": [{"step": "(Cp)* → CHCHCHCHCH*", "rev-vdW-DF2": [0.39, 1.22, 0.6, 2.7, 4.3], "r²SCAN+rVV10": [0.46, 1.29, -0.2, 2.1, 3.8], "optB88-vdW": [0.3, 1.26, 0.2, 2.4, 4.0], "RPBE": [0.48, 1.32, -0.5, 1.9, 3.6], "bonds_at_the_saddle": "C–C 2.10 Å", "log10_prefactor": 13.5}, {"step": "(Cp)* → cyclo[CCHCHCHCH]* + H*", "rev-vdW-DF2": [0.31, 1.56, -0.6, 2.1, 3.9], "r²SCAN+rVV10": [0.28, 1.74, -2.5, 0.5, 2.6], "optB88-vdW": [0.25, 1.51, 0.0, 2.5, 4.3], "RPBE": [0.3, 1.42, 0.9, 3.3, 5.0], "bonds_at_the_saddle": "C–H 1.56 Å", "log10_prefactor": 15.8}], "NO*": [{"step": "NO* → N* + O*", "values": "as above"}, {"step": "NO* → NO(g)", "rev-vdW-DF2": [2.61, 2.61, -10.2, -5.4, -2.1], "r²SCAN+rVV10": [2.76, 2.76, -11.7, -6.7, -3.2], "optB88-vdW": [2.64, 2.64, -10.5, -5.7, -2.3], "RPBE": [1.82, 1.82, -1.7, 1.6, 3.8], "log10_prefactor": 17.5}]}, "the_precursor_alone": {"about": "One dose and purge of the precursor on the clean face at 400 °C, in rev-vdW-DF2's simulation.", "gases_given_off_less_taken_up_per_nm2": {"NiCp(NO)(g)": -3.7, "CpH(g)": 0.57, "C2H2(g)": 0.13, "CH2CHCCH(g)": 0.064, "H2(g)": 0.014, "CO(g)": 0.0072}, "left_on_each_nm2": {"N*": 3.7, "O*": 3.7, "cyclo[CH(Si)CHCHCHCH]*": 2.6, "Ni*": 1.5, "CHCHCHC*": 0.44, "C2*": 0.05}, "one_of_its_routes": "2 NiSi(s) + NiCp(NO)(g) → Ni2Si(s) + Ni* + cyclo[CH(Si)CHCHCHCH]* + N* + O*", "steps": [{"step": "NiCp(NO)(g) → NiCp(NO)*", "values": "as above"}, {"step": "NiCp(NO)* → Ni(Cp)* + NO*", "values": "as above"}, {"step": "Ni(Cp)* → Ni* + (Cp)*", "values": "as above"}, {"step": "NO* → N* + O*", "values": "as above"}, {"step": "2 NiSi(s) → Ni2Si(s) + Si*", "reaction_energy_eV": {"rev-vdW-DF2": 0.1, "r²SCAN+rVV10": 0.01, "optB88-vdW": 0.14, "RPBE": 0.05}}, {"step": "(Cp)* + Si* → cyclo[CH(Si)CHCHCHCH]*", "values": "as above"}]}, "by_thermodynamics": {"about": "Each reactant's most favourable overall reaction by itself or with the film, whatever its rate, among the calculated solids and this network's gases, by rev-vdW-DF2's free energy at 300 °C.", "NiCp(NO)": {"reaction": "27/2 NiSi(s) + NiCp(NO)(g) → 29/4 Ni2Si(s) + 1/4 Si3N4(s) + 1/2 SiO2(s) + 5 SiC(s) + 5/2 H2(g)", "electronic energy, and free energy at 200, 300 and 400 °C with each gas at 1 bar, in eV": {"rev-vdW-DF2": [-8.32, -9.11, -9.18, -9.25], "r²SCAN+rVV10": [-9.8, -10.59, -10.66, -10.72], "optB88-vdW": [-8.98, -9.77, -9.84, -9.9], "RPBE": [-5.87, -6.66, -6.74, -6.8]}, "agreement": "The functionals agree on the sign at 300 °C, where they differ by up to 3.92 eV, or 43% of its mean size."}, "SiHCl3": {"reaction": "1/4 NiSi(s) + SiHCl3(g) → 1/4 NiSi2(s) + 3/4 SiCl4(g) + 1/2 H2(g)", "electronic energy, and free energy at 200, 300 and 400 °C with each gas at 1 bar, in eV": {"rev-vdW-DF2": [0.0, -0.08, -0.09, -0.1], "r²SCAN+rVV10": [-0.03, -0.1, -0.11, -0.12], "optB88-vdW": [0.03, -0.04, -0.05, -0.06], "RPBE": [0.07, 0.0, -0.01, -0.02]}, "agreement": "The functionals agree on the sign at 300 °C, where they differ by up to 0.10 eV."}, "H2": "none"}, "decomposition_in_the_gas": {"method": "Single points in Gaussian bases in our DFT code, on PBE0-D3(BJ) structures, for the single steps that a search with the learned potential OrbMol-v2 found likeliest. Saddles have transition-state theory's rates, and bonds that break without one a ceiling, from rejoining at every collision. The rates are for 10 Pa of the vapour in 100 Pa of N2, and are forward ones alone, so less is lost where the products rejoin. Surfaces, chains and routes of several steps aren't counted, and can be far faster. Against 5 measured rates of silanes' and aluminium alkyls' eliminations at high pressure, the rates were off by a mean factor of 18.1 in ωB97M-V, 19.8 in PBE0-D3(BJ) and 86.0 in r²SCAN-D4. As free-energy barriers, in ωB97M-V, 8 differences between them of over 0.2 eV (0.68 on average) were 29% off, and 100% had the right sign. So ωB97M-V missed our pass mark (tenfold, with differences under 50% off and 85% right in sign). No transition metal's rate was checked, nor the slowing at low pressure. These rates aren't in the simulation.", "NiCp(NO)": {"fastest_at_400_°C": "NiCp(NO) → NiCp + NO", "doubts": ["Some of these results are doubtful; see the notes after them."], "log10 of a ceiling on the calculated channels' forward rate per second at 200, 300 and 400 °C": {"ωB97M-V": [-5.5, -1.3, 1.3], "PBE0-D3(BJ)": [-10.2, -5.0, -1.4], "r²SCAN-D4": [-22.2, -14.8, -9.7], "ωB97M(2)": [-17.9, -11.3, -6.7], "CCSD(T)": [-17.3, -10.8, -6.3]}, "notes_on_the_results": {"doubts": ["ωB97M-V's energy of NiCp(NO) → NiCp + NO is 108 kJ/mol below CCSD(T)'s 351 (both electronic), so the main value is unsure."]}}, "SiHCl3": {"fastest_at_400_°C": "SiHCl3 → SiCl2 + HCl", "log10 of the calculated channels' forward rate per second at 200, 300 and 400 °C": {"ωB97M-V": [-18.0, -12.5, -8.6], "PBE0-D3(BJ)": [-16.2, -11.0, -7.4], "r²SCAN-D4": [-15.6, -10.5, -7.0], "ωB97M(2)": [-18.8, -13.1, -9.2], "CCSD(T)": [-18.4, -12.8, -8.9]}}, "H2": {"fastest_at_400_°C": "H2 → 2 H", "log10 of a ceiling on the calculated channels' forward rate per second at 200, 300 and 400 °C": {"ωB97M-V": [-39.8, -31.6, -25.8], "PBE0-D3(BJ)": [-38.0, -30.1, -24.5], "r²SCAN-D4": [-39.4, -31.3, -25.6], "ωB97M(2)": [-39.8, -31.6, -25.8], "CCSD(T)": [-40.2, -31.9, -26.1]}}}}, "simulated_growth": {"about": "Simulated every 25 °C. Growth is the metal's atoms a nm² in the last cycle, and counts from 0.15. It's unlimited, as in chemical vapour deposition, if it's over 30 or if a dose of the precursor by itself still deposits over a quarter as much after 200 to 1,900 s of it, on the shared steps, which lack any traps or routes that this cycle's add. That deposit may then still be changing, by tenfold or more. What one reactant deposits otherwise is named at about that share, and etching is a net loss of the metal. Such rates assume an endless supply of gas. Self-limited growth needn't be saturated, since the cycle may clear the residues that stop a reactant by itself. A window is where growth is self-limited, the metal's share of the deposit is within 9 at.% of the film's, the precursor doesn't go on depositing with its residues, and no foreign solid is named. One is named only if it's favoured at the end of every dose (in unlimited growth, of the precursor's), among the elements and the incomplete set of compounds, nearly all binary, that were calculated. The face also has to hold over one atom a nm² of each of its foreign elements, even if only in whole ligands, so a solid may be favoured within a window too. Of several, the one that gains most for each of its atoms is named, though another may be more stable. All four functionals put every checked deposition from a halide, a carbonyl or RuO4 too far uphill, by about half of its enthalpy's mean size, so a lack of growth, or etching, may be false even where they agree.", "doubt": "Any metal from the precursor by itself grows at this compound face's rates, though it would soon cover the face, so such growth may be false. The precursor's carbon has no sink in the model's main runs, so any that stays shuts the face, and limits the growth by assumption. A lack of deposition by the precursor alone, or a window's upper end, is therefore no sign that it's stable. In the other limit, if its carbon can also become graphite with no barrier, which may be too easy, the precursor alone still stops up to 650 °C in rev-vdW-DF2. Other residues, or fragments that don't reach bare C, can still shut the face, so that is no sign of stability either. Near or below the simulated amounts of Ni* and O*, DFT's layers rebuild the face or react, so their saturation is unsure, and a real face may go on reacting.", "rev-vdW-DF2": {"outcomes": {"50 to 150 °C": "no growth of NiSi, with solid Si3N4 favoured", "175 to 325 °C": "no growth of NiSi, with solid SiO2 favoured", "350 to 425 °C": "self-limited growth, off the film's composition, with solid SiO2 favoured", "450 to 475 °C": "self-limited growth, off the film's composition", "500 to 575 °C": "self-limited growth, off the film's composition; a dose converts or removes nearly all of the main solid within reach, so the amounts may depend on that assumed depth", "600 to 625 °C": "unlimited growth, off the film's composition, with solid Si3N4 favoured; a dose converts or removes nearly all of the main solid within reach, so the amounts may depend on that assumed depth", "650 °C": "unlimited growth, off the film's composition, with solid Si3N4 favoured"}, "°C": [100, 150, 200, 250, 300, 350, 400], "Ni in a cycle": [0, 0.022, 0, 0.0071, 0.039, 0.19, 0.58], "Si in a cycle": [0, 0.011, 0, 0, 0.019, 0.083, 0.23], "Ni from the precursor alone, with no sink for its carbon": [0, 0, 0, 0, 0, 0, 0], "Ni from the precursor alone, if its residues can form solids, and its carbon graphite, with no barrier": [0, 0, 0, 0, 0, 0, 0], "still_changing_in_the_last_cycle": "150 to 200 °C", "earlier_cycles_that_did_grow_where_the_last_doesn't,_if_ten_or_more": {"200 °C": 14, "275 °C": 10, "325 °C": 11}, "C left in broken ligands by its first dose": [13, 13, 15, 16, 15, 15, 15], "at_325_°C_where_the_cycles_give_no_growth": {"left_on_each_nm2": {"O*": 10, "Ni*": 4.8, "Cl*": 0.93, "NiCl*": 0.31}, "most_limiting_step": "OH* + H* → H2O*, in the dose and purge of H2. Its barrier on the bare face is 1.20 eV. Made ten times faster both ways, it raises the growth a few cycles later from 0.089 to 0.16, the most of 26 tried that pile up no residue. Over the last 20 of 200 more cycles the mean growth is 0.16 with that haste, and 0.089 without."}}, "r²SCAN+rVV10": {"outcomes": {"50 to 200 °C": "no growth of NiSi, with solid Si3N4 favoured", "225 to 425 °C": "no growth of NiSi, with solid SiO2 favoured", "450 to 475 °C": "etching, with solid SiO2 favoured", "500 to 525 °C": "etching, with solid SiO2 favoured; a dose converts or removes nearly all of the main solid within reach, so the amounts may depend on that assumed depth", "550 to 650 °C": "etching; a dose converts or removes nearly all of the main solid within reach, so the amounts may depend on that assumed depth"}, "°C": [100, 150, 200, 250, 300, 350, 400], "Ni in a cycle": [0, -0.014, 0.022, 0, 0.03, 0.044, 0.077], "Si in a cycle": [0, -0.015, 0.01, 0, 0.017, 0.022, 0.038], "Ni from the precursor alone, with no sink for its carbon": [0, 0, 0, 0, 0, 0, 0], "Ni from the precursor alone, if its residues can form solids, and its carbon graphite, with no barrier": [0, 0, 0, 0, 0, 0, 0], "still_changing_in_the_last_cycle": "175 to 200 and 275 °C", "earlier_cycles_that_did_grow_where_the_last_doesn't,_if_ten_or_more": {"225 °C": 14, "250 °C": 12, "275 °C": 11, "300 °C": 11, "325 °C": 11}, "C left in broken ligands by its first dose": [13, 13, 13, 15, 15, 15, 15], "at_400_°C_where_the_cycles_give_no_growth": {"left_on_each_nm2": {"O*": 10, "Ni*": 4.0, "Cl*": 0.91, "NiCl*": 0.13}, "most_limiting_step": "H2O* → H2O(g), in the dose and purge of H2. Its barrier on the bare face is 0.77 eV. Made ten times faster both ways, it raises the growth a few cycles later from 0.077 to 0.51, the most of 26 tried that pile up no residue. Over the last 20 of 200 more cycles the mean growth is 0.52 with that haste, and 0.077 without."}}, "optB88-vdW": {"outcomes": {"50 to 225 °C": "no growth of NiSi, with solid Si3N4 favoured", "250 to 425 °C": "no growth of NiSi, with solid SiO2 favoured", "450 °C": "no growth of NiSi", "475 to 500 °C": "self-limited growth, off the film's composition", "525 °C": "no growth of NiSi", "550 to 600 °C": "etching", "625 to 650 °C": "etching; a dose converts or removes nearly all of the main solid within reach, so the amounts may depend on that assumed depth"}, "°C": [100, 150, 200, 250, 300, 350, 400], "Ni in a cycle": [0, 0, 0.011, 0.016, 0, 0, 0.035], "Si in a cycle": [0, 0, 0, 0.0077, 0, 0, 0.013], "Ni from the precursor alone, with no sink for its carbon": [0, 0, 0, 0, 0, 0, 0], "Ni from the precursor alone, if its residues can form solids, and its carbon graphite, with no barrier": [0, 0, 0, 0, 0, 0, 0], "still_changing_in_the_last_cycle": "50 to 75 and 200 to 375 °C", "earlier_cycles_that_did_grow_where_the_last_doesn't,_if_ten_or_more": {"300 °C": 12, "325 °C": 15, "350 °C": 16, "375 °C": 18, "400 °C": 18}, "C left in broken ligands by its first dose": [13, 14, 16, 16, 15, 15, 15], "at_400_°C_where_the_cycles_give_no_growth": {"left_on_each_nm2": {"O*": 9.9, "Ni*": 7.0, "NiCl*": 1.4, "N*": 0.19}, "most_limiting_step": "OH* + H* → H2O*, in the dose and purge of H2. Its barrier on the bare face is 1.28 eV. Made ten times faster both ways, it raises the growth a few cycles later from 0.035 to 0.091, the most of 40 tried that pile up no residue. Over the last 20 of 200 more cycles the mean growth is 0.12 with that haste, and 0.035 without."}}, "RPBE": {"outcomes": {"50 to 75 °C": "no growth of NiSi, with solid Si3N4 favoured", "100 to 375 °C": "no growth of NiSi, with solid SiO2 favoured", "400 to 525 °C": "self-limited growth, off the film's composition, with solid SiO2 favoured", "550 °C": "self-limited growth, off the film's composition", "575 to 650 °C": "unlimited growth, off the film's composition, with solid C favoured"}, "°C": [100, 150, 200, 250, 300, 350, 400], "Ni in a cycle": [-0.0059, 0, 0.017, 0.017, 0.02, 0.086, 0.24], "Si in a cycle": [-0.006, 0, 0.0085, 0.0084, 0.01, 0.043, 0.12], "Ni from the precursor alone, with no sink for its carbon": [0, 0, 0, 0, 0, 0, 0.021], "Ni from the precursor alone, if its residues can form solids, and its carbon graphite, with no barrier": [0, 0, 0, 0, 0, 0, 0.022], "still_changing_in_the_last_cycle": "75 to 100 and 200 to 275 °C", "earlier_cycles_that_did_grow_where_the_last_doesn't,_if_ten_or_more": {"350 °C": 17, "375 °C": 33}, "C left in broken ligands by its first dose": [13, 15, 15, 15, 15, 11, 8.1], "at_375_°C_where_the_cycles_give_no_growth": {"left_on_each_nm2": {"O*": 8.7, "Ni*": 3.5, "N*": 0.33, "CHCHCHC*": 0.24}, "most_limiting_step": "2 OH* → H2O* + O*, in the dose and purge of H2. Its barrier on the bare face is 0.79 eV. Made ten times faster both ways, it raises the growth a few cycles later from 0.14 to 0.24, the most of 29 tried that pile up no residue. Over the last 20 of 200 more cycles the mean growth is 0.27 with that haste, and 0.14 without."}}, "rev-vdW-DF2, if every adsorbate crowds every other": {"50 °C": "no growth of NiSi, with solid Si3N4 favoured", "75 to 200 °C": "no growth of NiSi, with solid C favoured", "225 to 250 °C": "no growth of NiSi, with solid Si3N4 favoured", "275 °C": "no growth of NiSi, with solid C favoured", "300 °C": "no growth of NiSi, with solid Si3N4 favoured", "325 °C": "no growth of NiSi, with solid C favoured", "350 to 425 °C": "no growth of NiSi, with solid SiO2 favoured", "450 to 500 °C": "self-limited growth, off the film's composition, with solid SiO2 favoured", "525 °C": "self-limited growth, off the film's composition, with solid SiO2 favoured; a dose converts or removes nearly all of the main solid within reach, so the amounts may depend on that assumed depth", "550 to 575 °C": "self-limited growth, off the film's composition, with solid SiO2 favoured", "600 to 625 °C": "unlimited growth, off the film's composition, with solid Si3N4 favoured", "650 °C": "unlimited growth, off the film's composition, with solid Si3N4 favoured; a dose converts or removes nearly all of the main solid within reach, so the amounts may depend on that assumed depth"}, "rev-vdW-DF2, if a metal atom can join or leave the film with one halogen, as at a kink": {"50 to 150 °C": "no growth of NiSi, with solid Si3N4 favoured", "175 to 325 °C": "no growth of NiSi, with solid SiO2 favoured", "350 to 425 °C": "self-limited growth, off the film's composition, with solid SiO2 favoured", "450 to 475 °C": "self-limited growth, off the film's composition", "500 to 575 °C": "self-limited growth, off the film's composition; a dose converts or removes nearly all of the main solid within reach, so the amounts may depend on that assumed depth", "600 to 625 °C": "unlimited growth, off the film's composition, with solid Si3N4 favoured; a dose converts or removes nearly all of the main solid within reach, so the amounts may depend on that assumed depth", "650 °C": "unlimited growth, off the film's composition, with solid Si3N4 favoured"}}, "one_simulated_cycle": {"about": "Cycle 39 of rev-vdW-DF2's simulation at 375 °C, on each nm². Only the largest amounts are given.", "doses": [{"dose": "NiCp(NO)", "gases_given_off_less_taken_up": {"NiCp(NO)(g)": -0.36}, "left_after_its_purge": {"O*": 9.8, "Ni*": 5.9, "N*": 0.42, "cyclo[CH(Si)CHCHCHCH]*": 0.35}, "change_in_solids": {"Ni2Si(s)": -1.2, "Ni3Si(s)": 0.07, "Ni31Si12(s)": 0.065}}, {"dose": "SiHCl3", "gases_given_off_less_taken_up": {"SiHCl3(g)": -37, "SiCl2(g)": 36, "HCl(g)": 31, "H2(g)": 2.8, "CpH(g)": 0.34, "SiCl4(g)": 0.15}, "left_after_its_purge": {"O*": 9.8, "Ni*": 5.1, "Cl*": 4.9, "NiCl*": 0.97, "N*": 0.42, "NiCl2*": 0.065}, "change_in_solids": {"Ni2Si(s)": 2.4, "Ni31Si12(s)": -0.15, "Ni3Si(s)": -0.099}}, {"dose": "H2", "gases_given_off_less_taken_up": {"HCl(g)": 5.9, "H2(g)": -3.9, "NH3(g)": 0.36, "H2O(g)": 0.35, "C2H4(g)": 0.013}, "left_after_its_purge": {"O*": 9.4, "Ni*": 5.4, "N*": 0.063}, "change_in_solids": {"Ni2Si(s)": -1.2, "Ni31Si12(s)": 0.096, "Ni3Si(s)": 0.032}}]}, "simulated_window_up_to_400_°C": {"rev-vdW-DF2": "none", "r²SCAN+rVV10": "none", "optB88-vdW": "none", "RPBE": "none", "agreement": "No functional has one.", "rev-vdW-DF2, if every adsorbate crowds every other": "none", "rev-vdW-DF2, if a metal atom can join or leave the film with one halogen, as at a kink": "none", "self-limited growth, without the window's other conditions": {"rev-vdW-DF2": "350 to 400 °C", "r²SCAN+rVV10": "none", "optB88-vdW": "none", "RPBE": "400 °C"}}}